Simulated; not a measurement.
{"formula": "SrMoO4", "space_group": "I4_1/a", "property": "the optical frequencies, with the atoms that move in each", "method": {"name": "lattice dynamics at Γ, starting from the crystal as relaxed in r²SCAN", "program": "our DFT code", "run_in": "r²SCAN", "as_run": ["Our DFT code calculated the vibrations at Γ by perturbation theory in r²SCAN, for the relaxed crystal."], "in_general": "The harmonic frequencies at the zone centre of the primitive cell are calculated in the ground state's own method and magnetic order, for a metal or an insulator. They leave out the longitudinal shift, anharmonicity and the rest of the zone, so they can't show that a crystal is stable. Against 15 or more crystals' measurements, r²SCAN's and HSE06's highest frequency was typically 2 or 3% off, more if soft. Our DFT code gives the force constants, or VASP the forces on displaced atoms, from which our own scripts take them. The scripts impose the crystal's symmetry and the acoustic sum rule, and find the modes."}, "notes": ["Our DFT code calculated the vibrations at Γ by perturbation theory in r²SCAN, for the relaxed crystal."], "values": {"lowest_optical_vibration_at_Γ_in_cm⁻¹": 96, "highest_vibration_at_Γ_without_the_longitudinal_shift_in_cm⁻¹": 902}, "structure": {"origin_choice": 2, "cell": {"a": 5.411, "c": 11.987}, "sites": [["Sr", "4a", 0, 0.25, 0.125], ["Mo", "4b", 0, 0.25, 0.625], ["O", "16f", 0.138, 0.0137, 0.7065]], "relaxed_in": "r²SCAN", "starting_structure": "a measured one from the Crystallography Open Database"}, "notes_on_the_results": {"notes": ["Optical vibrations at Γ in cm⁻¹, each with the element that has the largest share of its kinetic energy: 96 (63% Mo), 115 (×2, 60% Sr), 130 (×2, 75% O), 141 (×2, 38% Mo), 153 (63% Sr), 164 (85% Sr), 165 (×2, 41% Sr), 189 (100% O), 237 (100% O), 238 (×2, 87% O), 265 (86% O), 319 (×2, 85% O), 326 (100% O), 330 (99% O), 371 (94% O), 383 (×2, 92% O), 400 (100% O), 402 (97% O), 794 (82% O), 801 (×2, 79% O), 811 (×2, 78% O), 849 (78% O), 902 (100% O), 902 (100% O). In a polar crystal these are the transverse frequencies.", "Each element's frequency in cm⁻¹, if one of its atoms moved in every primitive cell, all in step, with the other atoms held, as a root mean square over sites and directions: Sr 135, Mo 401 and O 507. The root mean square of all the frequencies at Γ, with the three acoustic ones as zero, is 448 cm⁻¹."]}, "run_times": {"this_calculation": ["Our DFT code, r²SCAN DFPT Γ-point phonons with their ground state (12 atoms, 75 k-points): 2.9 min on 16 vCPUs (Intel Xeon)."]}}